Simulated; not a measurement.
{"step": "SiHI2* → SiI2* + H*", "covered_by": "O*, 8 in the cell, or 5.9 a nm²", "face": "Mo₃Si(110)", "about": "Part of a network of reactions for the thermal atomic layer deposition of Mo3Si on itself. The slab was cut from the crystal at rev-vdW-DF2's lattice (a = 4.891 Å), and is 6.7 Å thick, with its lowest 44% of atoms held and Si outermost. In rev-vdW-DF2 it had the lowest surface energy of 15 endings of 5 low-index faces that aren't polar, each in its smallest cell, at chemical potentials midway between those of the film's equilibria with its two neighbouring solids. In rev-vdW-DF2's tests of this slab with Cl, CO and an adatom, a finer k-mesh than the energies' moved an energy of adsorption by up to 0.008 eV (0.5%), a wider cell (where the site was the same) by 0.005 eV (0.3%), and more held layers by 0.05 eV (3.1%), where the percentages are of those energies' mean size.", "method": "Plane-wave PAW DFT in our DFT code. rev-vdW-DF2 made the structures and vibrations, from starts that learned potentials proposed, and r²SCAN+rVV10, optB88-vdW and RPBE are single points on those structures. optB88-vdW is close kin to rev-vdW-DF2, so their agreement shows little. RPBE has no dispersion, so it binds large fragments too weakly, to the slab and to each other. A star marks what is adsorbed. Energies are electronic, with no zero-point energy unless they say so. PET-MAD ran with D3 dispersion. The slab is Mo48Si24, with its lowest 32 atoms held, in a cell of 1.35 nm² by 22.5 Å, with a dipole correction. Its k-mesh is 2×2 shifted for structures and 3×3 shifted for energies, which are extrapolated from a Gaussian smearing of 0.2 eV. Each energy had a search for lower electronic states. rev-vdW-DF2's also tested for a magnet, and the other methods have spin only where it found one. In a bond or a structure the slab's atoms are marked (s) and the layer's (l), and z is from the slab's highest atom under the layer alone. Atoms count as bonded within 1.22 times the sum of their covalent radii plus 0.1 Å, and hollows of different stacking aren't told apart. Wavenumbers are with the slab held still, so by the reduced mass the stretch of a bond to one of its atoms is too low, by up to about half where that atom is much the lighter. The layer is held still too, so the stretch of a heavy atom's bond to one of its light atoms can be several times too low. The layer's copies are spectators, and whatever the equation names is added to them. Every structure has that same count, which stay whole on the slab but are arranged anew, and its energy is taken against the layer alone, as its own search arranged it, which needn't be the lowest way. What is added can squeeze the spectators into the rest of a small cell, which can cost more than on a wide face at this coverage. Only a metal atom that is added, bare or in a complex, may bond to spectators, and not if one of its ligands is their like. Any other bond to one counts as another species, and so as another step. Whether such a layer would form, or last at a process's temperature, isn't tested here. Each reactant and product is at its lowest found, in a cell of its own with the whole layer.", "the_layer_alone_in_rev-vdW-DF2": {"copies_by_their_bonds": {"O to 2 Mo and 1 Si": 8}}, "search": "The learned potential PET-MAD began 18 scans and 40 guesses with the bonds half made, tried tops in 80 further arrangements of the spectators, and refined the lowest. DFT tried 3 of its lowest paths, and a lower one may exist. Moves between sites, of the spectators too, are taken to be faster than the step.", "known_errors": ["Against 15 barriers of small molecules on Ru, Rh, Ir and NiAl, derived from measurements (three are those of functionals that match molecular beams, one of them RPBE), the mean absolute error was 0.41 eV (46% of the mean size) in rev-vdW-DF2, 0.50 (55%) in r²SCAN+rVV10, 0.35 (39%) in optB88-vdW and 0.16 (18%) in RPBE. On average rev-vdW-DF2 put the 7 from the gas 0.56 eV (77%) too low, the 5 splittings on the surface 0.29 eV (31%) too low and the 3 recombinations 0.28 eV (22%) too high. In rev-vdW-DF2, 29 differences between them of over 0.2 eV (0.87 on average) were 58% off, and 86% had the right sign. So rev-vdW-DF2 missed our pass mark (0.2 eV and 25%, with differences under 50% off and 85% right in sign). RPBE met it. Trends between faces are barely tested. No measured case had a halogen, a precursor or a large ligand, or was on Mo or a silicide.", "That check is of clean faces. Among spectators only two values were checked, water's binding among O on Ru and CO's barrier to burning among O on Rh (with 0.44 of a layer, against the measured 0.5), and the mean absolute error was 0.18 eV (20% of the mean size) in rev-vdW-DF2, 0.33 (37%) in r²SCAN+rVV10, 0.18 (21%) in optB88-vdW and 0.27 (30%) in RPBE. These are too few for a pass.", "A lower arrangement may exist. A fragment that is no step's reactant has seldom had such a start.", "Of 161 random states and tops on covered faces, a search twice as long from another seed found one lower by over 0.1 eV for 29 (18%), by 1.12 eV at most, and only a higher one for 25. It found one for 1 of the 2 that had none.", "In 14 random cases with no spin in the narrower cells, VASP's r²SCAN+rVV10 gave the saddles' heights over their two ends within 0.008 eV of this program's on average (1.0% of their mean size), and 0.04 eV at worst."], "outcome": "The top is a saddle that was converged on DFT's forces, with a negative curvature along its mode. DFT relaxations from its two sides gave the structures before and after it. Those could stop at 0.05 eV/Å, so either may be a shelf and no true minimum.", "top_above_the_reactants_eV": {"covered": {"r²SCAN+rVV10": 0.95, "optB88-vdW": 1.03, "RPBE": 0.77}, "clean": {"rev-vdW-DF2": 0.62, "r²SCAN+rVV10": 0.54, "optB88-vdW": 0.69}}, "top_above_the_products_eV": {"covered": {"r²SCAN+rVV10": 0.35, "optB88-vdW": 0.48, "RPBE": 0.38}, "clean": {"rev-vdW-DF2": 0.44, "r²SCAN+rVV10": 0.28, "optB88-vdW": 0.41, "RPBE": 0.14}}, "reaction_energy_eV": {"covered": {"rev-vdW-DF2": 0.55, "r²SCAN+rVV10": 0.6, "optB88-vdW": 0.55, "RPBE": 0.39, "range": "0.21 eV, 40% of their mean size (0.05 eV without RPBE)", "signs": "agree"}, "clean": {"rev-vdW-DF2": 0.18, "r²SCAN+rVV10": 0.27, "optB88-vdW": 0.28, "RPBE": 0.33}}, "rise_of_the_top_from_the_clean_face_eV": {"r²SCAN+rVV10": 0.59, "optB88-vdW": 0.65, "RPBE": 0.72, "signs": "agree"}, "rates": {"about": "By transition-state theory, at kT/h over the highest in free energy of the top and the two sides, with no tunnelling, diffusion or count of equivalent paths. Where two fragments meet, a constant is per site, and is to be multiplied by both coverages. The adsorbate's atoms vibrate harmonically on a rigid slab, with imaginary modes and those under 50 cm⁻¹ raised to that, which understates the entropy of what is loosely bound. They leave out the layer's own vibrations and the entropy of its arrangements.", "°C": [200, 300, 400], "forward": {"rev-vdW-DF2_zero_point_change_to_the_top_eV": -0.05, "rev-vdW-DF2_prefactor_over_the_top_at_300_°C_per_s": "1.0e+13", "log10_rate_constant_per_s": {"rev-vdW-DF2": [2.7, 4.5, 5.8], "r²SCAN+rVV10": [3.3, 5.1, 6.3], "optB88-vdW": [2.5, 4.4, 5.7], "RPBE": [5.3, 6.7, 7.6], "range": [2.8, 2.3, 1.9], "range_without_RPBE": [0.8, 0.7, 0.6]}}, "backward": {"rev-vdW-DF2_zero_point_change_to_the_top_eV": -0.04, "rev-vdW-DF2_prefactor_over_the_top_at_300_°C_per_s": "8.6e+12", "log10_rate_constant_per_s": {"rev-vdW-DF2": [8.3, 9.1, 9.7], "r²SCAN+rVV10": [9.5, 10.1, 10.6], "optB88-vdW": [8.2, 9.0, 9.6], "RPBE": [9.2, 9.9, 10.4], "range": [1.3, 1.1, 1.0], "range_without_RPBE": [1.3, 1.1, 1.0]}}}, "in_rev-vdW-DF2": {"apart": {"SiHI2*": "I to 1 Mo (×2); Si to 1 Mo", "H*": "H to 1 Si", "SiI2*": "I to 1 Mo; Si to 1 Mo and 1 Si"}, "along_the_path": {"before": {"eV_against_the_top_on_the_structures_mesh": -0.63, "parting_Si2–H3_Å": 1.64, "bonded": "I to 1 Si; Si to 2 Mo and 2 Si; H to 1 Mo"}, "top": {"eV_against_the_top_on_the_structures_mesh": 0.0, "parting_Si2–H3_Å": 3.24, "bonded": "I to 1 Si; Si to 2 Mo and 2 Si; H to 1 Si"}, "after": {"eV_against_the_top_on_the_structures_mesh": -0.23, "parting_Si2–H3_Å": 4.06, "bonded": "I to 1 Si; Si to 2 Mo and 2 Si; H to 1 Si"}}, "at_the_top": {"bonds_to_the_slab_Å": {"I1–Si(s)": [2.82], "Si2–Mo(s)": [2.49, 2.57], "Si2–Si(s)": [2.56, 2.69], "H3–Si(s)": [1.53]}, "own_bonds_Å": {"I1–Si2": 2.68, "Si2–I4": 2.52}, "bader_charge_e": -0.8, "bader_charges_e": {"I1": -0.31, "Si2": 0.45, "H3": -0.57, "I4": -0.38}, "work_function_eV": {"the_layer_alone": 5.3, "with_it": 5.32}, "wavenumbers_cm-1": "494i 21 22 34 60 81 106 200 268 385 455 1910", "to_the_nearest_spectators_Å": ["Si2–O(l) 3.16", "H3–O(l) 3.30", "H3–O(l) 4.42"], "structure_Å": "I1 0.00 0.00 2.76; Si2 2.25 0.60 1.43; H3 3.28 -2.46 1.21; I4 3.81 1.09 3.34; Si(s) 0.10 -0.04 -0.06; Mo(s) 2.53 -0.74 -0.65; Mo(s) 1.71 2.17 -0.53; Si(s) 4.11 1.45 -0.09; Si(s) 4.24 -2.66 0.03; O(l) 0.18 2.94 0.90; O(l) 3.39 -5.67 0.43; O(l) 6.59 -5.30 0.46"}}, "doubts": ["Some of these results are doubtful; see the notes after them."], "notes_on_the_results": {"doubts": ["In rev-vdW-DF2 1 of 5 starts of SiHI2* on the clean face didn't stay as they were. The lowest of those became SiI2* + H*, 0.47 eV above the given state, which may be short-lived.", "In rev-vdW-DF2 3 of 5 starts of SiI2* didn't stay as they were. The lowest of those became SiI* + I*, 0.20 eV below the given state, which may be short-lived.", "In rev-vdW-DF2 1 of 5 starts of SiI2* on the clean face didn't stay as they were. The lowest of those became 2 I* + Si*, 0.32 eV below the given state, which may be short-lived."]}, "run_times": ["a search for a fragment's layers with the learned potential PET-MAD (104 atoms): 3,660 s on 16 vCPUs (AMD EPYC).", "anneals by molecular dynamics, and relaxations with a learned potential, and not DFT (80 atoms): 89 s on one shared H100.", "relaxations with a learned potential, and not DFT (80 atoms): 2 s on one shared H100.", "rev-vdW-DF2 relaxation of a slab in our DFT code, 5 runs (80 atoms): 82 to 93 s each on 16 vCPUs (AMD EPYC, Intel Xeon).", "rev-vdW-DF2 single point on a slab in our DFT code, with a search for lower electronic states, 3 runs (80 to 84 atoms): 67 to 598 s each on 16 vCPUs (AMD EPYC, Intel Xeon).", "a search for a fragment's poses with the learned potential PET-MAD (76 atoms): 358 s on 16 vCPUs (AMD EPYC).", "a search for a step's saddles with the learned potential PET-MAD, 2 runs (76 to 84 atoms): 1,033 to 1,235 s each on 16 vCPUs (AMD EPYC, Intel Xeon).", "a search for a fragment's poses among spectators with the learned potential PET-MAD (84 atoms): 470 s on 16 vCPUs (Intel Xeon).", "rev-vdW-DF2 search for a saddle and its ends in our DFT code, with the learned potential PET-MAD choosing the steps (84 atoms): 2,303 s on 16 vCPUs (AMD EPYC).", "r²SCAN+rVV10 single point on a slab in our DFT code, with a search for lower electronic states, 2 runs (80 to 84 atoms): 158 to 251 s each on 16 vCPUs (AMD EPYC, Intel Xeon).", "optB88-vdW single point on a slab in our DFT code, with a search for lower electronic states, 2 runs (80 to 84 atoms): 61 to 75 s each on 16 vCPUs (AMD EPYC).", "RPBE single point on a slab in our DFT code, with a search for lower electronic states, 2 runs (80 to 84 atoms): 42 to 64 s each on 16 vCPUs (AMD EPYC).", "rev-vdW-DF2 force constants of an adsorbate by finite differences in our DFT code (84 atoms): 348 s on 16 vCPUs (AMD EPYC)."]}